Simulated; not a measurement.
{"formula": "K2NiVSe4", "space_group": "Fddd", "property": "magnetic ordering temperature, exchange couplings and magnons", "method": {"name": "r²SCAN+rVV10 fit to collinear orders' energies, with a classical Monte Carlo", "program": "The DFT code and UppASD 6.0.2", "known_error": "On insulators in our tests, it came within a quarter of the measured ordering temperature for 8 of 17, and was mostly too high."}, "notes": ["The couplings are from the energies of collinear orders, with the relaxed crystal held. 11 runs were made, in cells of up to 32 atoms. The k-meshes have 24 to 48 points.", "The magnons are from linear spin-wave theory without anisotropy.", "The Curie–Weiss temperature is much rougher than an ordering temperature, and can have the wrong sign where couplings compete.", "A coupling's neighbours are the number of such pairs that an atom of its first site has, on average.", "With the same couplings, quantum spins S would have mean-field and Curie–Weiss temperatures (S + 1)/S times as large as these classical ones.", "For Cr, Mn, Fe and Ni, r²SCAN's couplings are about 1.2 to 2.2 times too strong (judging by Alaei et al., arXiv:2504.15764). Classical spins order too low, which partly hides that in the temperature.", "The remaining notes are on the crystal's structure and ground state.", "r²SCAN's large moments can open a gap in a chalcogenide or pnictide of Fe, Co or Ni that is really a metal, as FeSe is, though a real gap may also be over twice as wide.", "r²SCAN+rVV10 can choose the wrong magnetic order, or give one to a crystal that really has none."], "structure": {"origin_choice": 2, "cell": {"a": 5.508, "b": 13.255, "c": 23.218}, "sites": [["K", "16g", 0.125, 0.125, 0.3039], ["Ni", "8a", 0.125, 0.125, 0.125], ["V", "8b", 0.125, 0.125, 0.625], ["Se", "32h", 0.1195, 0.273, 0.8194]], "relaxed_in": "r²SCAN+rVV10", "starting_structure": "a calculated one from the Alexandria database"}, "values": {"neel_temperature_K": 78, "mean_field_temperature_K": 100, "curie_weiss_temperature_K": -87, "model_keeps_the_order": true, "magnon_bandwidth_meV": 60, "fastest_magnon_speed_km_per_s": 42, "slowest_magnon_speed_km_per_s": 26, "mean_spins_with_what_they_induce_μB": {"Ni": 1.0}, "chief_couplings": [{"pair": "Ni–Ni", "distance_Å": 5.51, "neighbours": 2, "spins": "parallel", "J_meV": -0.63}, {"pair": "Ni–Ni", "distance_Å": 6.82, "neighbours": 4, "spins": "opposed", "J_meV": -1.56}, {"pair": "Ni–Ni", "distance_Å": 7.18, "neighbours": 4, "spins": "parallel", "J_meV": 0.73}, {"pair": "Ni–Ni", "distance_Å": 7.86, "neighbours": 4, "spins": "opposed", "J_meV": -4.47}]}, "ground_state": {"method": "r²SCAN+rVV10", "program": "dft", "energy_above_hull_meV_per_atom": 5, "magnetic_order": "antiferromagnetic"}, "notes_on_the_results": {"notes": ["They are fitted to E = −Σ J e·e over pairs of unit vectors, so a positive J favours parallel spins. There are 4 couplings, out to 7.9 Å, which take in those of longer bonds. The fit misses the energies by 0.20 meV per spin, where those energies span 24 meV per spin.", "All of one atom's couplings add up to: Ni +25.8 meV. In such a sum each counts as positive where it favours this order. In the model, parallel spins lie 24 meV per spin above this order, with the structure held.", "In the model this order is stable against every small turn, so no spiral, canting or other order lies lower."]}, "run_times": {"this_property": ["r²SCAN+rVV10 single point, 11 runs (spin-polarised): from 22 s (16 atoms, 48 k-points) to 3.1 min (32 atoms, 24 k-points) on 16 vCPUs (Intel Xeon), summing to 13 min.", "UppASD, classical Heisenberg Monte Carlo temperature scan with the model's ground state and spin waves (2 spins and 14 couplings per cell, supercells of some thousands of spins): 23 s on 16 vCPUs (AMD EPYC).", "Together these used 3.5 vCPU-hours."]}}